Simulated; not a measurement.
{"formula": "Hf3Pd12Bi", "space_group": "P4/mmm", "property": "optical response and colour of a metal", "method": {"name": "r²SCAN", "program": "dft", "known_error": "In our tests on 21 metals, its reflectance near 633 nm missed the measured one by 4 percentage points in the median, but by 19 to 28 in copper, TiN and AuAl₂, and in an earlier test by 38 in VN."}, "notes": ["The spectrum is that of independent particles, without local fields or spin–orbit coupling. The free electrons' damping isn't calculated, but taken as 0.1 eV. The transitions between bands are smeared by 0.1 eV, and their lifetimes, which would smooth peaks and dips, are left out.", "A reflectance is a flat surface's at normal incidence, and the colour is that of its mirror reflection in daylight. They and ε are means over polarisations. The film is free-standing and has that mean ε, and the sunlight is AM1.5G. The sphere is far smaller than the wavelength, and a value for a range is a mean over photon energy.", "The lowest plasmon is taken as the first energy at which ε₁ rises through zero with an ε₂ under 2, or under 5 if that zero is sharp."], "values": {"unscreened_plasma_energy_of_free_electrons_eV": 2.41, "least_unscreened_plasma_energy_over_polarisations_eV": 1.0, "polarisation_of_plasmon_and_onset": "across c", "lowest_plasmon_eV": null, "interband_onset_eV": null, "reflectance_percent": {"450 nm": 62, "550 nm": 59, "633 nm": 56, "650 nm": 56}, "permittivity_at_633_nm": {"ε1": 18, "ε2": 30}, "interband_ε2": {"0.5 eV": 16, "0.75 eV": 30, "1 eV": 25, "1.25 eV": 24, "1.5 eV": 25, "2 eV": 30, "3 eV": 22, "5 eV": 7.8}, "colour_CIELAB": {"L*": 81, "a*": -1, "b*": -3, "C*": 3}, "sunlight_absorbed_by_an_opaque_piece_percent": 44, "daylight_through_a_10_nm_film_percent": 12, "width_of_hyperbolic_range_eV": 0.01, "absorption_of_a_small_sphere_in_water_um2_per_um3": {"400 to 700 nm": 8.2, "700 to 1350 nm": 3.1}, "mean_interband_ε2_from_800_to_2500_nm": 25}, "structure": {"cell": {"a": 4.005, "c": 16.118}, "sites": [["Hf", "1a", 0, 0, 0], ["Hf", "2g", 0, 0, 0.2464], ["Pd", "1c", 0.5, 0.5, 0], ["Pd", "1d", 0.5, 0.5, 0.5], ["Pd", "2h", 0.5, 0.5, 0.2443], ["Pd", "4i", 0, 0.5, 0.122], ["Pd", "4i", 0, 0.5, 0.3646], ["Bi", "1b", 0, 0, 0.5]], "relaxed_in": "r²SCAN", "starting_structure": "a guess, made by putting other elements into another crystal's structure, and relaxing or resizing it with learned potentials"}, "ground_state": {"method": "r²SCAN", "program": "dft", "energy_above_hull_meV_per_atom": 7, "magnetic_order": "none"}, "notes_on_the_results": {"notes": ["The free electrons' plasma energy is 2.41 eV (2.9 across c and 1.0 along c). The plasmon is given for light polarised across c, where the crystal conducts best. That polarisation's ε₁ first rises through zero at 0.46 eV, but with an ε₂ of 22 that is too damped to count as a plasmon. That polarisation has no plasmon up to 24 eV.", "Up to 8 eV, the mean ε₂ of the transitions between bands has local peaks of 37 at 0.8 eV and 35 at 2.3 eV. For light polarised across c, the ε₂ of the transitions between bands is already over 1 at 0.3 eV, the lowest energy that is looked at, so no onset is given.", "At 633 nm, depending on the polarisation, it reflects 55% across c and 57% along c, a contrast of 2 points.", "The absorption of a small sphere of it in water has no strong, clear peak between 0.5 and 5 eV, but rises to 68 μm² per μm³ by 5 eV. The sphere's plasmon needs ε₁ near −3.5 and a small ε₂.", "From 0.3 eV, the lowest energy that is looked at, to 0.46 eV, ε₁ is negative for one polarisation and positive for another, and that is the widest of several such stretches. But to count as hyperbolic it has to be larger in size than ε₂ in both, and no such range is 0.05 eV wide. Within that stretch it comes nearest at 0.30 eV, where ε is −53 + 51i across c and 38 + 27i along c.", "The remaining notes are on the crystal's structure and ground state.", "Spin–orbit coupling takes the ground state's density of states at the Fermi level from 0.37 to 0.28 per eV per atom."]}, "run_times": {"this_property": ["r²SCAN single point with independent-particle optics (16 atoms, 256 k-points, 128-point k-mesh for the optics, 309 bands, k·p interpolation between the k-points): 6.1 min on 4 vCPUs (Intel Xeon)."]}}